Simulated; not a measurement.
{"formula": "Ba6Ni5O15", "space_group": "R32", "property": "Raman spectrum", "method": {"name": "harmonic modes at Γ, from force constants by displacements in r²SCAN+U", "program": "The DFT code, with our own scripts for the modes and their symmetries", "known_error": "In our tests on 11 magnets with a gap, ten of them with a U, half of 62 measured Raman lines were met within 1.2%, and nine in ten within 3.8%."}, "notes": ["Only a few kinds of bond are examined in naming a mode's motion, so it may also stretch others.", "Scattering by magnons is left out.", "The remaining notes are on the crystal's structure and ground state.", "In our tests on oxides of divalent Mn or Ni, the gap in r²SCAN with a U was mostly too narrow, by up to 1.8 eV.", "r²SCAN+U can choose the wrong magnetic order, or give one to a crystal that really has none."], "caution": "The crystal's structure or ground state is in some doubt; see the notes after the results.", "values": {"lines_allowed_by_symmetry": 36, "strongest_line_cm-1": null, "strongest_line_percent_of_area": null, "strongest_line_efficiency_1e-9_per_cm_per_sr": null, "total_efficiency_1e-9_per_cm_per_sr": null, "lines": [{"frequency_cm-1": 71, "symmetry": "E", "kinetic_energy_and_motion": "Ba 95%"}, {"frequency_cm-1": 85, "symmetry": "E", "kinetic_energy_and_motion": "Ba 98%"}, {"frequency_cm-1": 87, "symmetry": "A1", "kinetic_energy_and_motion": "Ba 100%"}, {"frequency_cm-1": 103, "symmetry": "E", "kinetic_energy_and_motion": "Ba 87%"}, {"frequency_cm-1": 115, "symmetry": "E", "kinetic_energy_and_motion": "Ba 67%, Ni 26%"}, {"frequency_cm-1": 128, "symmetry": "A1", "kinetic_energy_and_motion": "Ba 95%"}, {"frequency_cm-1": 129, "symmetry": "E", "kinetic_energy_and_motion": "Ba 83%"}, {"frequency_cm-1": 144, "symmetry": "E", "kinetic_energy_and_motion": "O 40%, Ba 40%, Ni 19%"}, {"frequency_cm-1": 158, "symmetry": "E", "kinetic_energy_and_motion": "O 48%, Ni 35%, Ba 16%"}, {"frequency_cm-1": 163, "symmetry": "E", "kinetic_energy_and_motion": "Ni 55%, Ba 29%, O 15%"}, {"frequency_cm-1": 178, "symmetry": "E", "kinetic_energy_and_motion": "Ni 46%, O 44%"}, {"frequency_cm-1": 195, "symmetry": "A1", "kinetic_energy_and_motion": "O 92%"}, {"frequency_cm-1": 198, "symmetry": "E", "kinetic_energy_and_motion": "O 68%, Ni 24%"}, {"frequency_cm-1": 242, "symmetry": "A1", "kinetic_energy_and_motion": "O 50%, Ni 49%"}, {"frequency_cm-1": 271, "symmetry": "E", "kinetic_energy_and_motion": "O 84%"}, {"frequency_cm-1": 307, "symmetry": "E", "kinetic_energy_and_motion": "O 60%, Ni 40%"}, {"frequency_cm-1": 319, "symmetry": "A1", "kinetic_energy_and_motion": "O 99%"}, {"frequency_cm-1": 355, "symmetry": "E", "kinetic_energy_and_motion": "O 93%"}, {"frequency_cm-1": 384, "symmetry": "E", "kinetic_energy_and_motion": "O 81%, Ni 19%"}, {"frequency_cm-1": 399, "symmetry": "E", "kinetic_energy_and_motion": "O 73%, Ni 27%"}, {"frequency_cm-1": 404, "symmetry": "E", "kinetic_energy_and_motion": "O 85%; stretches Ni–O"}, {"frequency_cm-1": 410, "symmetry": "A1", "kinetic_energy_and_motion": "O 68%, Ni 32%"}, {"frequency_cm-1": 422, "symmetry": "E", "kinetic_energy_and_motion": "O 94%"}, {"frequency_cm-1": 439, "symmetry": "E", "kinetic_energy_and_motion": "O 91%"}, {"frequency_cm-1": 445, "symmetry": "E", "kinetic_energy_and_motion": "O 85%"}, {"frequency_cm-1": 487, "symmetry": "E", "kinetic_energy_and_motion": "O 91%; stretches Ni–O"}, {"frequency_cm-1": 487, "symmetry": "A1", "kinetic_energy_and_motion": "O 69%, Ni 31%"}, {"frequency_cm-1": 505, "symmetry": "A1", "kinetic_energy_and_motion": "O 64%, Ni 36%; stretches Ni–O"}, {"frequency_cm-1": 555, "symmetry": "E", "kinetic_energy_and_motion": "O 99%; stretches Ni–O"}, {"frequency_cm-1": 570, "symmetry": "E", "kinetic_energy_and_motion": "O 88%; stretches Ni–O"}, {"frequency_cm-1": 598, "symmetry": "A1", "kinetic_energy_and_motion": "O 92%; stretches Ni–O"}, {"frequency_cm-1": 600, "symmetry": "E", "kinetic_energy_and_motion": "O 73%, Ni 27%; stretches Ni–O"}, {"frequency_cm-1": 609, "symmetry": "E", "kinetic_energy_and_motion": "O 66%, Ni 34%; stretches Ni–O"}, {"frequency_cm-1": 616, "symmetry": "E", "kinetic_energy_and_motion": "O 80%, Ni 19%; stretches Ni–O"}, {"frequency_cm-1": 638, "symmetry": "A1", "kinetic_energy_and_motion": "O 69%, Ni 31%; stretches Ni–O"}, {"frequency_cm-1": 653, "symmetry": "A1", "kinetic_energy_and_motion": "O 94%; stretches Ni–O"}], "optical_modes_by_where_symmetry_allows_them": {"Raman": "11A1", "infrared": "14A2", "Raman and infrared": "25E"}}, "structure": {"cell": {"a": 9.937, "c": 12.726}, "sites": [["Ba", "9d", 0.6487, 0, 0], ["Ba", "9e", 0.3355, 0, 0.5], ["Ni", "3a", 0, 0, 0], ["Ni", "6c", 0, 0, 0.2099], ["Ni", "6c", 0, 0, 0.4049], ["O", "9e", 0.8564, 0, 0.5], ["O", "18f", 0.0076, 0.1499, 0.6865], ["O", "18f", 0.0141, 0.8596, 0.1239]], "relaxed_in": "r²SCAN+U (U = 2.4 eV on Ni)", "starting_structure": "a calculated one from the Materials Project"}, "ground_state": {"method": "r²SCAN+U", "program": "dft", "energy_above_hull_meV_per_atom": 0, "magnetic_order": "ferromagnetic", "kind_of_order_is_decided_in_this_method": false}, "notes_on_the_results": {"notes": ["The lines' areas aren't calculated. The DFT code gives a magnet's only in a GGA, and in PBEsol without a U this one has no gap, or almost none.", "A separate calculation of its harmonic spectrum, by frozen waves, found no imaginary mode at its own wavevectors.", "The remaining notes are on the crystal's structure and ground state.", "The magnetic order is undecided, since the lowest states are too close to rank with confidence. The spins lie 7.1 Å or more apart and hardly couple, so they would be paramagnetic at all but the lowest temperatures."]}, "run_times": {"this_property": ["r²SCAN+U finite-difference Γ-point phonons with their ground state (26 atoms, 80 k-points, spin-polarised): 77 min on 16 vCPUs (AMD EPYC).", "PBEsol single point (26 atoms, 32 k-points, spin-polarised): 34 s on 4 vCPUs (AMD EPYC).", "Together these used 20 vCPU-hours."]}}